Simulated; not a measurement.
{"step": "SiN(CH3)2* + H* → HN(CH3)2* + Si*", "face": "TiSi(210)", "about": "Part of a network of reactions for the thermal atomic layer deposition of TiSi on itself. The slab was cut from the crystal at rev-vdW-DF2's lattice (a = 6.520, b = 3.632, c = 4.994 Å), and is 8.2 Å thick, with its lowest 56% of atoms held and Si outermost. In rev-vdW-DF2 it had the lowest surface energy of 38 endings of 9 low-index faces that aren't polar, each in its smallest cell, at chemical potentials midway between those of the film's equilibria with its two neighbouring solids. In rev-vdW-DF2's tests of this slab with Cl, CO and an adatom, a finer k-mesh than the energies' moved an energy of adsorption by up to 0.005 eV (0.3%), a wider cell (where the site was the same) by 0.006 eV (0.4%), and more held layers by 0.03 eV (1.6%), where the percentages are of those energies' mean size.", "method": "Plane-wave PAW DFT in our DFT code. rev-vdW-DF2 made the structures and vibrations, from starts that learned potentials proposed, and r²SCAN+rVV10, optB88-vdW and RPBE are single points on those structures. optB88-vdW is close kin to rev-vdW-DF2, so their agreement shows little, and RPBE has no dispersion, so it binds large fragments too weakly. A star marks what is adsorbed. Each fragment is alone in its cell on a clean face, where a film that grows is crowded and rough. Energies are electronic, with no zero-point energy unless they say so. The slab is Ti32Si32, with its lowest 36 atoms held, in a cell of 0.97 nm² by 25 Å, with a dipole correction. Its k-mesh is 2×2 shifted for structures and 3×3 shifted for energies, which are extrapolated from a Gaussian smearing of 0.2 eV. Each energy had a search for lower electronic states. rev-vdW-DF2's also tested for a magnet, and the other methods have spin only where it found one. Wavenumbers are with the slab held still, so by the reduced mass the stretch of a bond to one of its atoms is too low, by up to about half where that atom is much the lighter. Reactants and products are each at their lowest found, and apart, from runs that aren't among those timed here. Atoms count as bonded within 1.22 times the sum of their covalent radii plus 0.1 Å, and hollows of different stacking aren't told apart.", "search": "The learned potential PET-MAD began 18 scans and 40 guesses with the bonds half made, and refined the lowest. Another learned potential climbed from 32 copies of the lowest tops. DFT tried 3 of the lowest paths, and a lower one may exist. Moves between sites and conformers are taken to be faster than the step. One calculator jumped between all these structures, which is the likely cause of any warning on its trajectory's energy.", "known_errors": ["Against 15 barriers of small molecules on Ru, Rh, Ir and NiAl, derived from measurements (three are those of functionals that match molecular beams, one of them RPBE), the mean absolute error was 0.41 eV (46% of the mean size) in rev-vdW-DF2, 0.50 (55%) in r²SCAN+rVV10, 0.35 (39%) in optB88-vdW and 0.16 (18%) in RPBE. On average rev-vdW-DF2 put the 7 from the gas 0.56 eV (77%) too low, the 5 splittings on the surface 0.29 eV (31%) too low and the 3 recombinations 0.28 eV (22%) too high. In rev-vdW-DF2, 29 differences between them of over 0.2 eV (0.87 on average) were 58% off, and 86% had the right sign. So rev-vdW-DF2 missed our pass mark (0.2 eV and 25%, with differences under 50% off and 85% right in sign). RPBE met it. Trends between faces are barely tested. No measured case had a halogen, a precursor or a large ligand, or was on Mo or a silicide.", "A random 162 steps were searched again on PET-MAD alone, about three times as hard and from another seed. In rev-vdW-DF2 its top was over 0.1 eV lower (about 14% of a typical barrier) in 24, and that much higher in 11. Only 10 of the lower ones were converged saddles that lead to the products, and those were at most 0.5 eV lower.", "As a test of the program alone, VASP made r²SCAN+rVV10 single points on the same structures for 1099 steps of smaller fragments without spin. Its barriers differed from our DFT code's by a mean 0.004 eV (0.6% of their mean size), and by at most 0.03."], "outcome": "The top is a saddle that was converged on DFT's forces, with a negative curvature along its mode. DFT relaxations from its two sides gave the structures before and after it. Those could stop at 0.05 eV/Å, so either may be a shelf and no true minimum. It's the highest point of a path of several stages, not all of which DFT followed.", "top_above_the_reactants_eV": {"rev-vdW-DF2": 1.17, "r²SCAN+rVV10": 1.21, "optB88-vdW": 1.22, "RPBE": 1.09, "range": "0.13 eV, 11% of their mean size (0.05 eV without RPBE)"}, "reaction_energy_eV": {"rev-vdW-DF2": 0.02, "r²SCAN+rVV10": -0.06, "optB88-vdW": 0.05, "RPBE": -0.28, "range": "0.33 eV, 322% of their mean size (0.11 eV without RPBE)", "signs": "differ"}, "rates": {"about": "By transition-state theory, at kT/h over the highest in free energy of the top and the two sides, with no tunnelling, diffusion or count of equivalent paths. Where two fragments meet, a constant is per site, and is to be multiplied by both coverages. The adsorbate's atoms vibrate harmonically on a rigid slab, with imaginary modes and those under 50 cm⁻¹ raised to that, which understates the entropy of what is loosely bound.", "°C": [200, 300, 400], "forward": {"rev-vdW-DF2_zero_point_change_to_the_top_eV": -0.02, "rev-vdW-DF2_prefactor_over_the_top_at_300_°C_per_s": "1.5e+13", "log10_rate_constant_per_s": {"rev-vdW-DF2": [0.9, 3.1, 4.6], "r²SCAN+rVV10": [0.4, 2.7, 4.3], "optB88-vdW": [0.3, 2.6, 4.2], "RPBE": [1.6, 3.7, 5.2], "range": [1.3, 1.1, 1.0], "range_without_RPBE": [0.6, 0.5, 0.4]}}, "backward": {"rev-vdW-DF2_zero_point_change_to_the_top_eV": -0.16, "rev-vdW-DF2_prefactor_over_the_top_at_300_°C_per_s": "1.4e+12", "log10_rate_constant_per_s": {"rev-vdW-DF2": [1.7, 3.5, 4.9], "r²SCAN+rVV10": [0.3, 2.4, 3.9], "optB88-vdW": [1.4, 3.3, 4.6], "RPBE": [-0.7, 1.5, 3.2], "range": [2.4, 2.0, 1.7], "range_without_RPBE": [1.4, 1.1, 1.0]}}}, "in_rev-vdW-DF2": {"apart": {"SiN(CH3)2*": "N to 1 Ti; Si to 1 Si and 2 Ti", "H*": "H to 1 Si and 2 Ti", "HN(CH3)2*": "N to 1 Ti", "Si*": "Si to 2 Si and 3 Ti"}, "along_the_path": {"before": {"eV_against_the_top_on_the_structures_mesh": -0.74, "parting_N5–Si10_Å": 1.84, "forming_N5–H11_Å": 2.21, "bonded": "N to 1 Ti; Si to 1 Si and 2 Ti; H to 1 Si and 1 Ti"}, "top": {"eV_against_the_top_on_the_structures_mesh": 0.0, "parting_N5–Si10_Å": 1.98, "forming_N5–H11_Å": 1.29, "bonded": "N to 1 Ti; Si to 1 Si and 2 Ti; H to 1 Ti"}, "after": {"eV_against_the_top_on_the_structures_mesh": -0.09, "parting_N5–Si10_Å": 2.07, "forming_N5–H11_Å": 1.08, "bonded": "Si to 1 Si and 2 Ti; H to 1 Ti"}}, "at_the_top": {"bonds_to_the_slab_Å": {"N5–Ti(s)": [2.39], "Si10–Si(s)": [2.39], "Si10–Ti(s)": [2.6, 2.73], "H11–Ti(s)": [1.9]}, "own_bonds_Å": {"C1–N5": 1.5, "N5–C6": 1.49, "N5–Si10": 1.98, "N5–H11": 1.29}, "bader_charge_e": -0.2, "bader_charges_e": {"C1": 0.27, "N5": -1.21, "C6": 0.28, "Si10": 0.21}, "work_function_eV": {"clean": 4.59, "with_it": 3.63}, "d_band_centre_of_the_bonded_atoms_when_clean_eV": 1.05, "largest_move_of_a_slab_atom_Å": 0.19, "wavenumbers_cm-1": "894i 77 122 132 168 179 205 222 245 310 328 432 513 864 940 987 1083 1123 1130 1193 1380 1409 1420 1423 1437 1443 1556 2930 2932 3009 3011 3039 3050", "structure_Å": "C1 0.00 0.00 2.76; H2 -0.63 -0.89 2.93; H3 -0.57 0.73 2.18; H4 0.30 0.43 3.72; N5 1.22 -0.40 2.00; C6 2.04 -1.33 2.83; H7 1.46 -2.24 3.03; H8 2.96 -1.60 2.28; H9 2.31 -0.84 3.77; Si10 2.19 1.24 1.48; H11 0.64 -1.26 1.23; Ti(s) 1.42 -0.60 -0.38; Ti(s) 2.02 2.46 -0.81; Si(s) 3.85 0.30 0.05"}}, "run_times": ["a search for a fragment's poses with the learned potential PET-MAD (74 atoms): 311 s on 16 vCPUs (AMD EPYC).", "a search for a step's saddles with the learned potential PET-MAD (75 atoms): 1,554 s on 16 vCPUs (Intel Xeon).", "rev-vdW-DF2 search for a saddle and its ends in our DFT code, with the learned potential PET-MAD choosing the steps, 2 runs (75 atoms): 429 to 885 s each on 16 vCPUs (AMD EPYC, Intel Xeon).", "rev-vdW-DF2 relaxation of a slab in our DFT code (64 atoms): 52 s on 16 vCPUs (Intel Xeon).", "rev-vdW-DF2 single point on a slab in our DFT code, with a search for lower electronic states, 3 runs (64 to 75 atoms): 60 to 227 s each on 16 vCPUs (AMD EPYC, Intel Xeon).", "r²SCAN+rVV10 single point on a slab in our DFT code, with a search for lower electronic states, 2 runs (64 to 75 atoms): 241 to 346 s each on 16 vCPUs (AMD EPYC, Intel Xeon).", "optB88-vdW single point on a slab in our DFT code, with a search for lower electronic states, 2 runs (64 to 75 atoms): 66 to 72 s each on 16 vCPUs (Intel Xeon).", "RPBE single point on a slab in our DFT code, with a search for lower electronic states, 2 runs (64 to 75 atoms): 29 to 32 s each on 16 vCPUs (AMD EPYC, Intel Xeon).", "searches for saddles and their ends with a learned potential, and not DFT (75 atoms): 18 s on one shared H100.", "rev-vdW-DF2 force constants of an adsorbate by finite differences in our DFT code, 2 runs (75 atoms): 728 to 750 s each on 16 vCPUs (AMD EPYC, Intel Xeon)."]}